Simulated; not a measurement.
{"formula": "TiMoTe3F", "space_group": "P3m1", "property": "magnetocrystalline anisotropy and orbital moments", "method": {"name": "r²SCAN with spin–orbit coupling", "program": "dft", "known_error": "Our tests hardly cover such a crystal, and so don't give its error."}, "notes": ["These values belong to the calculated collinear order, which may well not be the real one, and another order would have others.", "None of the insulators with first-row d³ or high-spin d⁵ ions that we set against measurement had a measured anisotropy over 0.3 meV per magnetic atom. Where the calculated one was larger, PBE and r²SCAN have differed by as much as a factor of two or three.", "The finest k-mesh has 450 points, with a smearing of 0.05 eV.", "The anisotropy is for 0 K, and includes the dipolar energy.", "An element's sites are numbered as they come in the structure.", "The remaining notes are on the crystal's structure and ground state.", "Without a U, the gap in r²SCAN+rVV10 of a compound with moments on an open d shell can be several times too narrow.", "With spin–orbit coupling a gap in r²SCAN+rVV10 is usually too narrow, so it needn't be nearer the real one than the gap without.", "r²SCAN+rVV10 can choose the wrong magnetic order, or give one to a crystal that really has none."], "caution": "Some of these results are doubtful; see the notes after them.", "values": {"spin_magnetisation_T": 0.09}, "structure": {"cell": {"a": 3.475, "c": 12.886}, "sites": [["Ti", "1a", 0, 0, 0], ["Mo", "1b", "1/3", "2/3", 0.4371], ["Te", "1a", 0, 0, 0.2966], ["Te", "1a", 0, 0, 0.5787], ["Te", "1b", "1/3", "2/3", 0.8548], ["F", "1b", "1/3", "2/3", 0.0824]], "relaxed_in": "r²SCAN+rVV10", "starting_structure": "a calculated one, made by putting other elements into a structure from the Materials Project or the Crystallography Open Database and relaxing it with the learned potential PET-OMat"}, "ground_state": {"method": "r²SCAN+rVV10", "program": "dft", "energy_above_hull_meV_per_atom": 229, "magnetic_order": "ferromagnetic", "kind_of_order_is_decided_in_this_method": false}, "notes_on_the_results": {"notes": ["These values may be far off, even in sign, since it is an insulator whose Ti has 0 of one spin's d orbitals, and none of the other's, over 80% full.", "The anisotropy is from self-consistent runs with spin–orbit coupling, since second variation fails for it. In r²SCAN, without the coupling, the spin moments within atomic spheres are Ti 0.76, Te3 −0.11 μB. Without spin–orbit coupling, and on a rough k-mesh, the gap is about 0.4 eV. With the coupling, the narrowest in the self-consistent runs is 0.32 eV.", "The spins come out lying in the plane at right angles to c. Along c they cost 1.06 meV per magnetic atom more, so K = −1.26 MJ/m³.", "No orbital moments are given, since they come from second variation, which fails for this crystal.", "The anisotropy field 2|K|/M would be 36.8 T, but no field, magnetic hardness or energy product is given as a value where μ₀M is under 0.2 T.", "The remaining notes are on the crystal's structure and ground state.", "The crystal's relaxation moved far from the starting structure.", "The magnetic order is undecided, since the lowest states are too close to rank with confidence."]}, "run_times": {"this_property": ["r²SCAN single point with force-theorem magnetic anisotropy, stopped by an error (6 atoms, 144 k-points, spin-polarised): 18 s on 16 vCPUs (AMD EPYC).", "r²SCAN single point (6 atoms, 144 k-points, spin-polarised): 32 s on 4 vCPUs (AMD EPYC).", "pymatgen, Ewald sums of magnetic dipoles: 2 s on 4 vCPUs (AMD EPYC).", "r²SCAN+SOC single point, 2 runs (6 atoms, 144 k-points): 2.1 to 4.5 min each on 4 vCPUs (AMD EPYC).", "r²SCAN+SOC single point, 2 runs (6 atoms, 450 k-points): 76 s to 3.0 min each on 16 vCPUs (AMD EPYC).", "Together these used 1.7 vCPU-hours."]}}